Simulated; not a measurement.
{"fragment": "Al(C2H5)2Cp", "formula": "AlC9H15", "abbreviations": {"Cp": "cyclopentadienyl, C5H5"}, "face": "η₂-CuAl(001)", "about": "Part of a network of reactions for the thermal atomic layer deposition of CuAl on itself. The slab was cut from the crystal at rev-vdW-DF2's lattice (a = 12.064, b = 4.085, c = 6.914 Å), and is 11.3 Å thick, with its lowest 70% of atoms held and Al and Cu outermost. That cell is monoclinic, with β = 124.9°. In rev-vdW-DF2 it had the lowest surface energy of 43 endings of 6 low-index faces that aren't polar, each in its smallest cell, at chemical potentials midway between those of the film's equilibria with its two neighbouring solids. In rev-vdW-DF2's tests of this slab with Cl, CO and an adatom, a finer k-mesh than the energies' moved an energy of adsorption by up to 0.02 eV (1.6%), a wider cell (where the site was the same) by 0.01 eV (1.1%), and more held layers by 0.05 eV (3.6%), where the percentages are of those energies' mean size. The film is taken to be this form of the crystal, though it may grow in another, or be amorphous.", "method": "Plane-wave PAW DFT. rev-vdW-DF2 made the structures and vibrations, from starts that learned potentials proposed, and r²SCAN+rVV10, optB88-vdW and RPBE are single points on those structures. optB88-vdW is close kin to rev-vdW-DF2, so their agreement shows little, and RPBE has no dispersion, so it binds large fragments too weakly. A star marks what is adsorbed. Each fragment is alone in its cell on a clean face, where a film that grows is crowded and rough. Energies are electronic, with no zero-point energy unless they say so. The slab is Al72Cu66, with its lowest 96 atoms held, in a cell of 1.48 nm² by 30 Å, with a dipole correction. Its k-mesh is 2×2 shifted for structures and 3×3 shifted for energies, which are extrapolated from a Gaussian smearing of 0.2 eV. Each energy had a search for lower electronic states. rev-vdW-DF2's also tested for a magnet, and the other methods have spin only where it found one. Free molecules and solids were relaxed in rev-vdW-DF2 too, in cells and meshes of their own, and each method has one cutoff for them and the slab. Atoms count as bonded within 1.22 times the sum of their covalent radii plus 0.1 Å, and hollows of different stacking aren't told apart. Wavenumbers are with the slab held still, so by the reduced mass the stretch of a bond to one of its atoms is too low, by up to about half where that atom is much the lighter.", "search": "The learned potential PET-MAD relaxed 112 starts, which were made by docking it at random sites. It then tried 96 changes to the lowest. Another learned potential relaxed 144 more starts. DFT relaxed 4 of the proposed structures.", "known_errors": ["Against 9 binding energies of H, O and small molecules on Ru, Rh and Ir, derived from measurements, the mean absolute error was 0.33 eV (29% of the mean size) in rev-vdW-DF2, 0.49 (43%) in r²SCAN+rVV10, 0.33 (29%) in optB88-vdW and 0.29 (25%) in RPBE. In rev-vdW-DF2, all of them were too strong. RPBE's error is mostly that of NH₃ and two alkanes, which it binds too weakly or not at all. In rev-vdW-DF2, 7 differences between them of over 0.2 eV (0.61 on average) were 25% off, and 100% had the right sign. So rev-vdW-DF2 missed our pass mark (0.2 eV and 25%, with differences under 50% off and 85% right in sign). Trends between faces are barely tested. No measured case had a halogen, a precursor or a large ligand, or was on Mo or a compound.", "In all 26 whole reactions that were checked against tabulated enthalpies (of metal halides, carbonyls and RuO₄), all four methods put the way from the gaseous precursor to the film too far uphill, by a mean 1.6 to 1.9 eV a molecule (47% to 57% of the mean size). Their spread doesn't show this error, and how it's shared among the steps is unknown.", "A random 75 early fragments were searched again, about three times as hard and from another seed. In rev-vdW-DF2 that found a state over 0.1 eV lower (3% of a mean formation energy) in 6 of them, by at most 0.8 eV. The larger ones among them had had about 50 to 65 starts on PET-MAD, where later ones have 112."], "first_starts_that_became_something_else_on_PET-MAD": {"Al(C2H5)(Cp)* + C2H5*": 6, "Al(CH3CH2CHCHCHCHCH)(C2H5)*": 2, "Al(cyclo[CH(CH2CH3)CHCHCHCH])(C2H5)*": 2}, "adsorption_energy_eV": {"reaction": "Al(C2H5)2Cp(g) → Al(C2H5)2(Cp)*", "rev-vdW-DF2": -1.62, "r²SCAN+rVV10": -1.68, "optB88-vdW": -1.75, "RPBE": 0.14, "range": "1.89 eV, 146% of their mean size (0.13 eV without RPBE)", "signs": "differ, but only by RPBE's"}, "formation_energy_eV": {"reaction": "Al(solid) + 9 CH4(g) → Al(C2H5)2(Cp)* + 10.5 H2(g)", "rev-vdW-DF2": 7.01, "r²SCAN+rVV10": 7.99, "optB88-vdW": 6.66, "RPBE": 9.88, "range": "3.22 eV, 41% of their mean size (1.33 eV without RPBE)", "signs": "agree"}, "desorption": {"about": "Whole, by detailed balance with an ideal gas, assuming that every collision sticks with no barrier, on 15 sites a nm². It may react sooner. The adsorbate's atoms vibrate harmonically on a rigid slab, with imaginary modes and those under 50 cm⁻¹ raised to that, which understates the entropy of what is loosely bound.", "°C": [200, 300, 400], "rev-vdW-DF2_zero_point_change_on_adsorbing_eV": -0.05, "free_energy_of_adsorption_at_10_Pa_eV": {"rev-vdW-DF2": [-0.07, 0.26, 0.58], "r²SCAN+rVV10": [-0.14, 0.2, 0.52], "optB88-vdW": [-0.21, 0.12, 0.45]}, "log10_rate_constant_per_s": {"rev-vdW-DF2": [3.0, 6.0, 8.1], "r²SCAN+rVV10": [2.4, 5.5, 7.6], "optB88-vdW": [1.6, 4.9, 7.1], "range": [1.4, 1.1, 1.0]}, "unbound_at_this_structure_or_too_weakly_bound_for_a_rate_in": ["RPBE"]}, "in_rev-vdW-DF2": {"bonded": "Al to 2 Al and 1 Cu; C to 1 Al (×5)", "bonds_to_the_slab_Å": {"Al1–Cu(s)": [2.42], "Al1–Al(s)": [2.77, 3.06], "C2–Al(s)": [2.17], "C16–Al(s)": [2.51], "C18–Al(s)": [2.09], "C22–Al(s)": [2.08], "C24–Al(s)": [2.52]}, "own_bonds_Å": {"Al1–C2": 2.29, "C2–C5": 1.53, "Al1–C9": 2.0, "C9–C12": 1.54, "C16–C18": 1.49, "Al1–C20": 2.02, "C18–C20": 1.57, "C20–C22": 1.56, "C16–C24": 1.38, "C22–C24": 1.48}, "bader_charge_e": -1.49, "bader_charges_e": {"Al1": 2.1, "C2": -0.8, "C5": 0.03, "C9": -0.66, "C12": 0.03, "C16": -0.2, "C18": -0.54, "C20": -0.59, "C22": -0.54, "C24": -0.19}, "work_function_eV": {"clean": 4.1, "with_it": 3.83}, "d_band_centre_of_the_bonded_atoms_when_clean_eV": -3.42, "largest_move_of_a_slab_atom_Å": 0.43, "wavenumbers_cm-1": "61 72 89 94 109 115 122 143 166 194 205 218 225 241 260 293 295 331 364 403 494 545 566 570 605 692 748 756 814 860 878 892 895 919 935 950 959 973 977 981 990 1035 1068 1138 1166 1168 1185 1203 1209 1222 1298 1359 1362 1389 1396 1426 1440 1440 1449 1459 2784 2794 2884 2888 2901 2919 2924 2943 2952 2954 2978 2978 2986 3058 3077", "poses_and_their_eV_above_it_on_the_structures_mesh": [["Al to 1 Al and 1 Cu; C to 1 Al (×2)", 0.0], ["Al to 2 Al and 1 Cu; C to 1 Al (×5)", 0.0], ["Al to 1 Al and 1 Cu; C to 1 Al (×3)", 0.02]], "structure_Å": "Al1 0.00 0.00 2.00; C2 0.41 2.21 2.40; H3 -0.22 3.12 2.33; H4 -0.16 1.69 3.21; C5 1.80 2.59 2.93; H6 1.78 2.88 4.00; H7 2.22 3.43 2.36; H8 2.52 1.76 2.83; C9 1.54 -0.85 2.95; H10 2.47 -0.88 2.34; H11 1.79 -0.18 3.80; C12 1.23 -2.26 3.49; H13 1.00 -2.97 2.68; H14 2.08 -2.68 4.06; H15 0.36 -2.25 4.17; C16 -3.73 -1.95 2.26; H17 -4.37 -2.83 2.39; C18 -2.25 -2.00 2.22; H19 -1.84 -2.78 2.89; C20 -1.83 -0.54 2.64; H21 -1.79 -0.53 3.75; C22 -3.07 0.32 2.21; H23 -3.24 1.19 2.87; C24 -4.19 -0.65 2.26; H25 -5.24 -0.36 2.39; Al(s) 1.22 -1.69 -0.24; Al(s) 0.11 2.14 0.25; Cu(s) -0.66 -0.16 -0.32; Al(s) -4.88 -1.64 0.05; Al(s) -1.53 -2.51 0.32; Al(s) -2.74 1.12 0.32"}, "notes_on_the_results": {"doubts": ["It has a ring that lies on the slab, and holds its Al by only one carbon, so it's well on the way to splitting."]}, "run_times": ["a search for a fragment's poses with the learned potential PET-MAD (163 atoms): 1,543 s on 16 vCPUs (Intel Xeon).", "relaxations with a learned potential, and not DFT (163 atoms): 41 s on one shared H100.", "rev-vdW-DF2 relaxation of a slab, 5 runs (138 to 163 atoms): 83 to 981 s each on 16 vCPUs (AMD EPYC, Intel Xeon).", "rev-vdW-DF2 single point on a slab, with a search for lower electronic states, 3 runs (138 to 163 atoms): 58 to 1,545 s each on 16 vCPUs (AMD EPYC, Intel Xeon).", "r²SCAN+rVV10 single point on a slab, with a search for lower electronic states, 2 runs (138 to 163 atoms): 311 to 1,501 s each on 16 vCPUs (AMD EPYC, Intel Xeon).", "optB88-vdW single point on a slab, with a search for lower electronic states, 2 runs (138 to 163 atoms): 238 to 255 s each on 16 vCPUs (Intel Xeon).", "RPBE single point on a slab, with a search for lower electronic states, 2 runs (138 to 163 atoms): 166 to 250 s each on 16 vCPUs (Intel Xeon).", "a run of the DFT code that needed more memory (163 atoms): 1,066 s on 16 vCPUs (AMD EPYC).", "rev-vdW-DF2 single point on a slab, with a search for lower electronic states (163 atoms): 291 s on 32 vCPUs (AMD EPYC).", "rev-vdW-DF2 force constants of an adsorbate by finite differences in the DFT code, 5 runs (163 atoms): 887 to 2,229 s each on 16 vCPUs (AMD EPYC, Intel Xeon)."]}